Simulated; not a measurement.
{"formula": "Y2MgS4", "space_group": "Fd-3m", "property": "band gap under pressure", "method": {"name": "r²SCAN, from cells of slightly less and more volume with the shape and atoms relaxed, at 0 K", "program": "dft", "known_error": "In our tests of r²SCAN on nine mostly stiff crystals without moments, the gap's dE/d ln V was on average 1.0 eV from the measured one and its dE/dP 7 meV per GPa, though a soft crystal's error per GPa can be many times that."}, "notes": ["The remaining notes are on the crystal's structure and ground state.", "The gap in r²SCAN is typically 20 to 30% too narrow, by our tests."], "values": {"gap_slope_with_pressure_meV_per_GPa": -21.6, "gap_slope_with_log_volume_eV": 1.44, "least_direct_gap_slope_with_log_volume_eV": 1.44, "hydrostatic_bulk_modulus_GPa": 66.7}, "structure": {"origin_choice": 2, "cell": {"a": 11.141}, "sites": [["Y", "16c", 0, 0, 0], ["Mg", "8b", 0.375, 0.375, 0.375], ["S", "32e", 0.2456, 0.2456, 0.2456]], "relaxed_in": "r²SCAN", "starting_structure": "a calculated one from the Materials Project"}, "ground_state": {"method": "r²SCAN", "program": "dft", "energy_above_hull_meV_per_atom": 11, "band_gap_eV": 2.27, "magnetic_order": "none"}, "notes_on_the_results": {"notes": ["With 2% less and more volume (steps of 0.02 in ln V), and the shape and atoms relaxed, the pressure changes by +1.39 and −1.28 GPa, which is a bulk modulus of 66.7 GPa.", "The r²SCAN gap changes by −30 meV when squeezed and by +28 meV when stretched, so dE/d ln V is 1.44 eV and dE/dP is −21.6 meV per GPa.", "The gap stays direct, so the least direct gap has nearly the same slope."]}, "run_times": {"this_property": ["r²SCAN relaxation in a fixed cell, 3 runs (14 atoms, 5×5×5 k-mesh): from 6 s (2 steps) to 8 s (3 steps) on 16 vCPUs (AMD EPYC), summing to 22 s.", "r²SCAN single point with band energies, 3 runs (14 atoms, 3×3×3 k-mesh, bands at 8 k-points): 7 to 8 s each on 4 vCPUs (AMD EPYC), summing to 22 s.", "Together these used 7.3 vCPU-minutes."]}}